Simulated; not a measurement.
{"step": "PF* → F* + P*", "face": "Ir(111)", "about": "Part of a network of reactions for the thermal atomic layer deposition of Ir on itself. The slab was cut from the crystal at rev-vdW-DF2's lattice (a = 3.859 Å), and is 11.1 Å thick, with its lowest 67% of atoms held. In rev-vdW-DF2's tests of this slab with Cl, CO and an adatom, a finer k-mesh than the energies' moved an energy of adsorption by up to 0.02 eV (1.0%), a wider cell (where the site was the same) by 0.05 eV (2.3%), and more held layers by 0.06 eV (2.9%), where the percentages are of those energies' mean size.", "method": "Plane-wave PAW DFT in our DFT code. rev-vdW-DF2 made the structures and vibrations, from starts that learned potentials proposed, and r²SCAN+rVV10, optB88-vdW and RPBE are single points on those structures. optB88-vdW is close kin to rev-vdW-DF2, so their agreement shows little, and RPBE has no dispersion, so it binds large fragments too weakly. A star marks what is adsorbed. Each fragment is alone in its cell on a clean face, where a film that grows is crowded and rough. Energies are electronic, with no zero-point energy unless they say so. The slab is Ir96, with its lowest 64 atoms held, in a cell of 1.03 nm² by 27.5 Å, with a dipole correction. Its k-mesh is 2×2 shifted for structures and 3×3 shifted for energies, which are extrapolated from a Gaussian smearing of 0.2 eV. Each energy had a search for lower electronic states. rev-vdW-DF2's also tested for a magnet, and the other methods have spin only where it found one. Wavenumbers are with the slab held still, so by the reduced mass the stretch of a bond to one of its atoms is too low, by up to about half where that atom is much the lighter. Reactants and products are each at their lowest found, and apart, from runs that aren't among those timed here. Atoms count as bonded within 1.22 times the sum of their covalent radii plus 0.1 Å, and hollows of different stacking aren't told apart.", "search": "The learned potential PET-MAD began 18 scans and 40 guesses with the bonds half made, and refined the lowest, which it also tried at 24 other places. Another learned potential climbed from 32 copies of the lowest tops. DFT tried 3 of the lowest paths, and a lower one may exist. Moves between sites and conformers are taken to be faster than the step. One calculator jumped between all these structures, which is the likely cause of any warning on its trajectory's energy.", "known_errors": ["Against 15 barriers of small molecules on Ru, Rh, Ir and NiAl, derived from measurements (three are those of functionals that match molecular beams, one of them RPBE), the mean absolute error was 0.41 eV (46% of the mean size) in rev-vdW-DF2, 0.50 (55%) in r²SCAN+rVV10, 0.35 (39%) in optB88-vdW and 0.16 (18%) in RPBE. On average rev-vdW-DF2 put the 7 from the gas 0.56 eV (77%) too low, the 5 splittings on the surface 0.29 eV (31%) too low and the 3 recombinations 0.28 eV (22%) too high. In rev-vdW-DF2, 29 differences between them of over 0.2 eV (0.87 on average) were 58% off, and 86% had the right sign. So rev-vdW-DF2 missed our pass mark (0.2 eV and 25%, with differences under 50% off and 85% right in sign). RPBE met it. Trends between faces are barely tested. No measured case had a halogen, a precursor or a large ligand, or was on Mo or a silicide.", "A random 162 steps were searched again on PET-MAD alone, about three times as hard and from another seed. In rev-vdW-DF2 its top was over 0.1 eV lower (about 14% of a typical barrier) in 24, and that much higher in 11. Only 10 of the lower ones were converged saddles that lead to the products, and those were at most 0.5 eV lower.", "As a test of the program alone, VASP made r²SCAN+rVV10 single points on the same structures for 1099 steps of smaller fragments without spin. Its barriers differed from our DFT code's by a mean 0.004 eV (0.6% of their mean size), and by at most 0.03."], "outcome": "The top is a saddle that was converged on DFT's forces, with a negative curvature along its mode. DFT relaxations from its two sides gave the structures before and after it. Those could stop at 0.05 eV/Å, so either may be a shelf and no true minimum.", "top_above_the_reactants_eV": {"rev-vdW-DF2": 0.99, "r²SCAN+rVV10": 1.18, "optB88-vdW": 0.91, "RPBE": 1.1, "range": "0.27 eV, 26% of their mean size (0.27 eV without RPBE)"}, "reaction_energy_eV": {"rev-vdW-DF2": 0.58, "r²SCAN+rVV10": 0.65, "optB88-vdW": 0.51, "RPBE": 0.64, "range": "0.14 eV, 24% of their mean size (0.14 eV without RPBE)", "signs": "agree"}, "rates": {"about": "By transition-state theory, at kT/h over the highest in free energy of the top and the two sides, with no tunnelling, diffusion or count of equivalent paths. Where two fragments meet, a constant is per site, and is to be multiplied by both coverages. The adsorbate's atoms vibrate harmonically on a rigid slab, with imaginary modes and those under 50 cm⁻¹ raised to that, which understates the entropy of what is loosely bound.", "°C": [200, 300, 400], "forward": {"rev-vdW-DF2_zero_point_change_to_the_top_eV": -0.04, "rev-vdW-DF2_prefactor_over_the_top_at_300_°C_per_s": "5.9e+12", "log10_rate_constant_per_s": {"rev-vdW-DF2": [2.6, 4.4, 5.7], "r²SCAN+rVV10": [0.6, 2.7, 4.3], "optB88-vdW": [3.5, 5.1, 6.3], "RPBE": [1.5, 3.5, 4.9], "range": [2.9, 2.4, 2.0], "range_without_RPBE": [2.9, 2.4, 2.0]}}, "backward": {"rev-vdW-DF2_zero_point_change_to_the_top_eV": -0.02, "rev-vdW-DF2_prefactor_over_the_top_at_300_°C_per_s": "3.9e+12", "log10_rate_constant_per_s": {"rev-vdW-DF2": [8.4, 9.1, 9.7], "r²SCAN+rVV10": [7.1, 8.1, 8.8], "optB88-vdW": [8.5, 9.2, 9.8], "RPBE": [7.8, 8.7, 9.3], "range": [1.4, 1.1, 1.0], "range_without_RPBE": [1.4, 1.1, 1.0]}}}, "in_rev-vdW-DF2": {"apart": {"PF*": "P to 3 Ir", "F*": "F to 1 Ir", "P*": "P to 3 Ir"}, "along_the_path": {"before": {"eV_against_the_top_on_the_structures_mesh": -1.0, "parting_F1–P2_Å": 1.59, "bonded": "P to 3 Ir"}, "top": {"eV_against_the_top_on_the_structures_mesh": 0.0, "parting_F1–P2_Å": 2.13, "bonded": "F to 1 Ir; P to 3 Ir"}, "after": {"eV_against_the_top_on_the_structures_mesh": -0.42, "parting_F1–P2_Å": 3.23, "bonded": "F to 1 Ir; P to 3 Ir"}}, "at_the_top": {"bonds_to_the_slab_Å": {"F1–Ir(s)": [2.12], "P2–Ir(s)": [2.26, 2.26, 2.78]}, "own_bonds_Å": {"F1–P2": 2.13}, "bader_charge_e": -0.14, "bader_charges_e": {"F1": -0.61, "P2": 0.48}, "work_function_eV": {"clean": 5.75, "with_it": 5.85}, "d_band_centre_of_the_bonded_atoms_when_clean_eV": -2.13, "largest_move_of_a_slab_atom_Å": 0.09, "wavenumbers_cm-1": "196i 122 150 267 359 385", "structure_Å": "F1 0.00 0.00 2.13; P2 0.00 2.11 1.80; Ir(s) 0.00 -0.49 0.07; Ir(s) -1.43 1.91 0.06; Ir(s) 1.43 1.89 0.05; Ir(s) 0.00 4.29 0.07"}}, "run_times": ["a search for a fragment's poses with the learned potential PET-MAD (98 atoms): 175 s on 16 vCPUs (AMD EPYC).", "a search for a step's saddles with the learned potential PET-MAD (98 atoms): 1,536 s on 16 vCPUs (AMD EPYC).", "rev-vdW-DF2 search for a saddle and its ends in our DFT code, with the learned potential PET-MAD choosing the steps, 2 runs (98 atoms): 1,303 to 1,403 s each on 16 vCPUs (AMD EPYC).", "rev-vdW-DF2 relaxation of a slab in our DFT code (96 atoms): 58 s on 16 vCPUs (AMD EPYC).", "rev-vdW-DF2 single point on a slab in our DFT code, with a search for lower electronic states, 3 runs (96 to 98 atoms): 30 to 664 s each on 16 vCPUs (AMD EPYC).", "r²SCAN+rVV10 single point on a slab in our DFT code, with a search for lower electronic states, 2 runs (96 to 98 atoms): 206 to 295 s each on 16 vCPUs (AMD EPYC).", "optB88-vdW single point on a slab in our DFT code, with a search for lower electronic states, 2 runs (96 to 98 atoms): 52 to 122 s each on 16 vCPUs (AMD EPYC).", "RPBE single point on a slab in our DFT code, with a search for lower electronic states, 2 runs (96 to 98 atoms): 39 to 84 s each on 16 vCPUs (AMD EPYC).", "searches for saddles and their ends with a learned potential, and not DFT (98 atoms): 8 s on one shared H100.", "rev-vdW-DF2 force constants of an adsorbate by finite differences in our DFT code (98 atoms): 490 s on 16 vCPUs (AMD EPYC)."]}